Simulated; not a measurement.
{"formula": "SrMgNiGa", "space_group": "R3m", "property": "plasma frequency and Fermi velocity", "method": {"name": "r²SCAN", "program": "The DFT code and BoltzTraP2 26.3.1", "known_error": "In our tests on 28 metals, its plasma frequencies missed the measured ones by 13% in the median and were mostly too high, most of all in the magnets Fe and FeSn, at 1.7 and 2.6 times the measured."}, "notes": ["BoltzTraP2 interpolated the bands from 264 irreducible k-points. The sums over the Fermi surface are at 300 K, without spin–orbit coupling. The plasma frequency is Drude's, unscreened. All electrons are taken to have one mean free path λ, which isn't calculated. Correlations that make electrons heavier are left out."], "structure": {"cell": {"a": 4.286, "c": 17.542}, "sites": [["Sr", "3a", 0, 0, 0], ["Mg", "3a", 0, 0, 0.1861], ["Ni", "3a", 0, 0, 0.4639], ["Ga", "3a", 0, 0, 0.7914]], "relaxed_in": "r²SCAN", "starting_structure": "a calculated one from the Alexandria database"}, "values": {"plasma_frequency_eV": 4.4, "rms_fermi_velocity_1e5_m_per_s": 5.81, "resistivity_times_mean_free_path_1e-16_ohm_m2": 16.0, "lowest_plasma_frequency_eV": 2.02, "highest_plasma_frequency_eV": 5.2, "resistivity_times_mean_free_path_along_best_axis_1e-16_ohm_m2": 12.0, "resistivity_times_mean_free_path_along_worst_axis_1e-16_ohm_m2": 48.4}, "ground_state": {"method": "r²SCAN", "program": "dft", "energy_above_hull_meV_per_atom": 113, "magnetic_order": "none"}, "notes_on_the_results": {"notes": ["The plasma frequency is 5.20 eV in the ab plane and 2.02 along c, with a root mean square of 4.40. On their own k-mesh, these sums have 0.51 states per eV and atom at the Fermi level.", "The resistivity times λ is 12.0 × 10⁻¹⁶ Ω m² in the ab plane and 48.4 along c, with a harmonic mean of 16.0."]}, "run_times": {"this_property": ["r²SCAN single point with band energies, 3 runs (4 atoms, 500 k-points): from 12 s (bands at 98 k-points) to 15 s (bands at 320 k-points) on 4 vCPUs (AMD EPYC), summing to 42 s.", "BoltzTraP2, band interpolation and Boltzmann transport, 2 runs (4 atoms, 3 bands): 5 s (264 irreducible k-points) and 6 s (98 irreducible k-points) on 4 vCPUs (AMD EPYC).", "Together these used 3.5 vCPU-minutes."]}}